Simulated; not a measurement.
{"formula": "Rb2KHgF6", "space_group": "P-1", "property": "band gap", "method": {"name": "HSE06, without phonons or spin–orbit coupling, but for the values that name the coupling", "program": "dft", "known_error": "We have no test on such magnets, and in our tests on 44 magnetic insulators of 3d metals HSE06 missed the measured gap by 0.7 eV on average."}, "notes": ["The least direct gap is taken within one spin.", "HSE06's band edges were sought on its k-mesh, at points where the ground state's bands lie at or near their edges, and where its own levels pointed to a narrower gap. So a place that symmetry doesn't fix is usually taken from those bands, and is only rough.", "That is with the moments along c, and is only an estimate, since a magnet's band edges may be other states in the two methods.", "Coordinates of k are in the reciprocal axes of the conventional cell.", "The remaining notes are on the crystal's structure and ground state.", "r²SCAN can choose the wrong magnetic order, or give one to a crystal that really has none."], "caution": "The crystal's structure or ground state is in some doubt; see the notes after the results.", "structure": {"cell": {"a": 6.132, "b": 6.556, "c": 6.391, "alpha": 118.38, "beta": 90.68, "gamma": 117.25}, "sites": [["Rb", "2i", 0.2516, 0.5004, 0.7345], ["K", "1a", 0, 0, 0], ["Hg", "1f", 0.5, 0, 0.5], ["F", "2i", 0.1883, -0.0125, 0.35], ["F", "2i", 0.2574, 0.5172, 0.2911], ["F", "2i", 0.3687, 0.0243, 0.807]], "relaxed_in": "r²SCAN", "starting_structure": "a calculated one from the Alexandria database"}, "values": {"band_gap_eV": 1.62, "gap_type": "indirect", "valence_top_at": "zone-boundary point k = (0.5, 0, 0)", "conduction_bottom_at": "zone-boundary point k = (0, 0.5, 0)", "least_direct_gap_eV": 1.68, "least_direct_gap_at": "near k = (0.01, 0.23, 0.01)", "band_gap_with_spin_orbit_eV": 1.65, "sizes_of_the_largest_moments_within_atomic_spheres_μB": {"Hg": 0.37, "F": 0.17}}, "ground_state": {"method": "r²SCAN", "program": "dft", "energy_above_hull_meV_per_atom": 0, "band_gap_eV": 0.41, "band_gap_with_spin_orbit_eV": 0.44, "magnetic_order": "ferromagnetic", "kind_of_order_is_decided_in_this_method": false}, "notes_on_the_results": {"notes": ["Both edges belong to the minority spin.", "The gap with spin–orbit coupling is HSE06's, plus the 0.03 eV that the coupling adds to the gap in r²SCAN on this structure.", "The remaining notes are on the crystal's structure and ground state.", "The magnetic order is undecided, since the lowest states are too close to rank with confidence.", "The gap depends on the order: in r²SCAN and on the same k-points, another state, with opposed spins and no net moment, has a gap that is 0.13 eV wider."]}, "run_times": {"this_property": ["HSE06 single point with band energies (10 atoms, 48 k-points, bands at 7 k-points, spin-polarised): 40 s on 16 vCPUs (Intel Xeon)."]}}